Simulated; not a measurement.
{"formula": "YAuGe", "space_group": "P6_3mc", "property": "Seebeck coefficient against doping and temperature", "of": {"carriers": "electrons"}, "method": {"name": "Boltzmann equation at a constant relaxation time, on HSE06's bands with spin–orbit coupling, as our own script fitted them to its levels and r²SCAN's", "program": "The DFT code and BoltzTraP2 26.3.1", "known_error": "In our tests on five undoped semimetals at 300 K, it had the wrong sign in two, and missed the measured coefficients by 8 to 79 μV/K, while it gave another, Fe₂VAl, a false gap of about 1 eV. In later tests with the DFT code on ScAs and WSi₂, whose bands overlap by over 1 eV, it had the right signs, and missed their small coefficients by up to 7 μV/K. Our only test on a doped crystal whose bands overlap by over 0.1 eV in r²SCAN was Cu₃SbSe₄, which is really a semiconductor, and there it missed measured coefficients by up to 370 μV/K."}, "notes": ["BoltzTraP2 interpolated the bands from 720 k-points that symmetry leaves distinct, and misses further points near the edges by about 3 meV.", "Each mass is that of one parabolic band with as many electrons and the same conductivity or Seebeck coefficient. Those are of the electrons alone, and count the undoped crystal's own among them.", "The values without an axis are for grains of all orientations side by side.", "While one sign of carrier conducts, the coefficient depends on how the relaxation time changes with energy, and not on its length. The second set of values has scattering in proportion to the density of states, which in doped crystals missed measurements by more, nearly always falling short, and sometimes had the wrong sign. Among undoped semimetals it had the measured sign in CoSi, NbP, NbAs, TaAs and ScAs, but on r²SCAN's bands not in Fe₂VAl.", "Doping only moves the Fermi level in the static crystal's bands, which is crude at 10²¹ per cm³. Phonon drag and polarons are left out, and whether the crystal can be so doped or so heated isn't calculated."], "caution": "Some of these results are doubtful; see the notes after them.", "structure": {"cell": {"a": 4.422, "c": 7.414}, "sites": [["Y", "2a", 0, 0, 0], ["Au", "2b", "1/3", "2/3", 0.2163], ["Ge", "2b", "1/3", "2/3", 0.7914]], "relaxed_in": "r²SCAN", "starting_structure": "a measured one from the Crystallography Open Database"}, "values": {"net_doping_per_cm3": [1e+18, 1e+19, 1e+20, 1e+21], "seebeck_coefficient_microvolt_per_K": {"300 K": [-31, -32, -44, -54], "600 K": [-25, -27, -41, -80], "900 K": [-14, -16, -27, -83]}, "seebeck_coefficient_with_scattering_by_density_of_states_microvolt_per_K": {"300 K": [113, 116, 131, 55], "600 K": [67, 69, 84, 141], "900 K": [46, 47, 56, 115]}, "seebeck_coefficient_by_axis_microvolt_per_K": {"a": {"300 K": [-31, -32, -44, -52], "600 K": [-24, -25, -38, -71], "900 K": [-11, -12, -22, -70]}, "c": {"300 K": [-31, -32, -45, -65], "600 K": [-33, -35, -54, -120], "900 K": [-31, -33, -51, -136]}}, "conductivity_over_relaxation_time_1e18_per_ohm_m_s": {"300 K": [28, 29, 31, 58], "600 K": [33, 33, 34, 53], "900 K": [38, 38, 38, 51]}, "conductivity_over_relaxation_time_by_axis_1e18_per_ohm_m_s": {"a": {"300 K": [36, 36, 39, 73], "600 K": [41, 41, 42, 65], "900 K": [47, 47, 47, 60]}, "c": {"300 K": [14, 14, 15, 28], "600 K": [16, 16, 17, 29], "900 K": [21, 21, 21, 32]}}, "undoped_seebeck_coefficient_microvolt_per_K": {"300 K": -30, "600 K": -25, "900 K": -14}, "undoped_seebeck_coefficient_with_scattering_by_density_of_states_microvolt_per_K": {"300 K": 113, "600 K": 67, "900 K": 46}, "undoped_seebeck_coefficient_by_axis_microvolt_per_K": {"a": {"300 K": -30, "600 K": -24, "900 K": -11}, "c": {"300 K": -30, "600 K": -32, "900 K": -31}}, "undoped_conductivity_over_relaxation_time_1e18_per_ohm_m_s": {"300 K": 28, "600 K": 33, "900 K": 38}, "undoped_conductivity_over_relaxation_time_by_axis_1e18_per_ohm_m_s": {"a": {"300 K": 36, "600 K": 41, "900 K": 47}, "c": {"300 K": 14, "600 K": 16, "900 K": 21}}, "undoped_carriers_of_each_sign_per_cm3": {"300 K": 1.4e+20, "600 K": 1.8e+20, "900 K": 2.4e+20}, "fermi_level_above_the_conduction_band_bottom_eV": {"300 K": [0.02, 0.02, 0.03, 0.11], "600 K": [-0.04, -0.03, -0.01, 0.08], "900 K": [-0.1, -0.09, -0.07, 0.04]}, "conductivity_mass_in_electron_masses": {"300 K": [0.59, 0.59, 0.6, 0.7], "600 K": [0.74, 0.74, 0.75, 0.86], "900 K": [0.95, 0.95, 0.96, 1.1]}, "seebeck_mass_in_electron_masses": {"300 K": [3.1, 3.1, 3.1, 3.1], "600 K": [3.1, 3.1, 3.1, 3.1], "900 K": [3.2, 3.2, 3.2, 3.2]}, "highest_power_factor_over_relaxation_time_1e10_W_per_m_K2_s": {"300 K": 17, "600 K": 34, "900 K": 35}, "doping_at_that_power_factor_per_cm3": {"300 K": 1e+21, "600 K": 1e+21, "900 K": 1e+21}, "seebeck_coefficient_at_that_power_factor_microvolt_per_K": {"300 K": -54, "600 K": -80, "900 K": -83}, "overlap_of_these_bands_eV": 0.45}, "ground_state": {"method": "r²SCAN", "program": "dft", "energy_above_hull_meV_per_atom": 0, "magnetic_order": "none"}, "notes_on_the_results": {"notes": ["The bands are r²SCAN's, corrected by a fit to HSE06's own levels at 65 k-points. Near the edges the fit misses a point that is left out of it by about 21 meV, on average.", "The bands have an overlap of 0.45 eV, against an overlap of 0.34 eV in r²SCAN with spin–orbit coupling. A narrow gap or an overlap can change much with the method, and these results with it. HSE06 was made self-consistent on a thin k-mesh, which can widen a narrow gap by about 0.05 eV.", "Within 0.3 eV of their bottom, the conduction bands have minima at M (3 valleys) and at a point near k = (0.01, 0, 0.25) (2 valleys, 0.14 eV higher). Here k is in the reciprocal axes of the conventional cell. Valleys with a barrier of under 15 meV between them count as one.", "If the real crystal has a gap, even HSE06 may leave it too narrow or closed, since the structure was relaxed without one, which can move the bonds that set it.", "The undoped crystal's own electrons and holes change the coefficient by 10 μV/K or more up to 10²¹ per cm³ at 300 K, up to 10²¹ at 600 K and up to 10²¹ at 900 K, and the second set's often at heavier doping and lower temperature too. Those values hang on the overlap, and on giving electrons and holes the same relaxation time.", "The undoped values hang on the overlap, and the coefficient above all on the assumption that electrons and holes have the same relaxation time. At 300, 600 and 900 K the two sets disagree even in its sign, so the bands alone don't settle it.", "The highest power factor is sought among the dopings of 10¹⁷ to 10²¹ per cm³ that give the coefficient the carriers' own sign, and leave the Fermi level within 0.5 eV of the overlap. At 600 and 900 K it is still rising at one of those limits. At 300, 600 and 900 K its coefficient is under 100 μV/K in size, so the carriers' own conduction of heat would leave a poor thermoelectric.", "The remaining notes are on the crystal's structure and ground state.", "Learned potentials relaxed some other structures of this formula and put them higher, and DFT didn't calculate them, so one may still be lower.", "Spin–orbit coupling takes the ground state's density of states at the Fermi level from 0.13 to 0.10 per eV per atom."]}, "run_times": {"this_property": ["r²SCAN+SOC single point with band energies, 10 runs (6 atoms, 600 k-points): from 17 s (bands at 8 k-points) to 50 s (bands at 122 k-points) on 16 vCPUs (AMD EPYC), summing to 4.6 min.", "Gaussian-process model of a hybrid's correction to the bands, 5 runs: 4 to 6 s each on 4 vCPUs (Intel Xeon), summing to 26 s.", "HSE06+SOC single point with band energies, 4 runs (6 atoms, 48 k-points, light settings): from 3.6 min (bands at 13 k-points) to 8.9 min (bands at 18 k-points) on 16 vCPUs, summing to 22 min.", "BoltzTraP2, band interpolation and Boltzmann transport (6 atoms, 20 bands, 720 irreducible k-points): 43 s on 4 vCPUs (Intel Xeon).", "BoltzTraP2, band interpolation and search for valleys (6 atoms, 20 bands, 720 irreducible k-points): 32 s on 4 vCPUs (Intel Xeon).", "Together these used 7.2 vCPU-hours."]}}